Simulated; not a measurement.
{"material": "amorphous Ge₀.₇Si₀.₃O₂ on monolayer WS₂", "family": "amorphous insulators on monolayer channels", "design": {"channel": "WS2", "host": "Ge", "guest": "Si", "share": 0.3, "nitrogen": 0}, "what": "one periodic stack of amorphous Ge₀.₇Si₀.₃O₂ and monolayer WS₂, with two interfaces", "formula": "W12Ge30H8O90S24Si13", "method": "A stack is periodic, with one perfect trigonal prismatic sheet of 12 formula units between the two faces of a film of the insulator. The film was melted and quenched alone by the learned potential PET-MAD, with every mass set to 25 u, and four hydrogens on each face, which extra anions balance (two H₂O in an oxide). Restraints kept it within 21 Å, the anions apart, and each hydrogen on an anion near its face. That potential, with D3's dispersion, laid the sheet on the film and set the stack's height. Then r²SCAN+rVV10 relaxed its atoms for up to about eight steps at Γ, and r²SCAN at one other k-point lined up the sheet and the film's middle by the potentials at their atoms. The insulator's edges are medians over 6 cells of the glass alone, which PET-MAD quenched and r²SCAN relaxed. They are from PBE0 with 1/ε∞ of exact exchange, in one snapshot of PET-MAD's zero-point and 300 K vibrations. The sheet is cut from the 2H crystal, as r²SCAN+rVV10 relaxes that. Its edges are the free sheet's in HSE06, each moved as spin–orbit coupling moves r²SCAN's. The code is our DFT code, but for the crystal, the spin–orbit shifts and the glass's ε∞, which are VASP's.", "check_against_measurements": {"summary": "This method failed its check, against 20 barriers for holes by photoemission on MoS₂ and WS₂ of one or more layers. A change of insulator was 1.31 eV off (root mean square), where 0.5 was allowed and predicting no change gives 1.28. The values were 1.0 eV off, and the worst, one each of TiO₂ and ZnO, 2.5 eV. Three changes of channel on silica were 0.95 eV off, against 0.57. Six conduction edges by internal photoemission were from 0.4 eV too low to 1.4 eV too high. These figures are from before hydrogen was tethered to the anions in the melt. The channel's gap, which the barrier for electrons subtracts, is unchecked, as are the density, the permittivity and the bonds.", "properties": {}}, "caveats": ["The barriers rest on the dipoles of the film's faces, which the potential and the assumed amount of hydrogen set, and the standard errors leave that out. The potential feels no long-range field, and nothing keeps a film unpolarised. So a stack's barriers are for the film's middle, between faces whose own can differ by 2 eV. An insulator that is grown on a sheet may meet it quite differently, and its screening of the sheet's gap isn't included.", "A stack has a gap if r²SCAN gives it over 0.3 eV at its one k-point. The others are averaged in, and the mean is unsound if they are the majority.", "By our own rule, a cell is partly crystallised if its cations' strongest Bragg peak is over half a perfect crystal's. Glassy ones have 0.15 to 0.4 of it, and some lie between.", "The hybrid's gaps of these glasses can miss those of real films by about 2 eV either way. Silica's is 9.9 eV against a measured 8.9 (Afanas'ev and Stesmans, 2000).", "The quick quench leaves defects in some films, such as molecules of water, or silicon with under four anions."], "this_stack": {"electron_barrier_ev": 1.84, "hole_barrier_ev": 3.517, "r2scan_gap_at_one_k_point_ev": 1.88}, "mean_of_all_stacks": {"electron_barrier_ev": 1.052, "hole_barrier_ev": 4.305, "percent_with_a_gap": 81.25}, "partly_crystallised": false, "strongest_bragg_peak_of_the_cations": 0.215, "closest_pair_across_without_hydrogen": {"atoms": "S–O", "angstrom": 3.03}, "hydrogens_on_no_anion": 0, "oxygens_with_two_or_more_hydrogens": 0, "silicons_with_under_four_anions": 0, "quench_ps": 14.1, "structure_from_learned_potential": {"lattice_angstrom": [[10.97, 0.0, 0.0], [-5.485, 9.5, 0.0], [0.0, 0.0, 27.538]], "sites_fractional": [["W", 0.1525, 0.658, 0.0551], ["S", 0.8197, 0.3259, 0.9986], ["S", 0.8192, 0.3258, 0.112], ["W", 0.3192, 0.9912, 0.0552], ["S", 0.9858, 0.6586, 0.9987], ["S", 0.9858, 0.6589, 0.112], ["W", 0.1525, 0.1586, 0.0557], ["S", 0.82, 0.8256, 0.9985], ["S", 0.8194, 0.8268, 0.1117], ["W", 0.3196, 0.4922, 0.0553], ["S", 0.9869, 0.1595, 0.9987], ["S", 0.9859, 0.159, 0.1122], ["W", 0.4862, 0.8251, 0.055], ["S", 0.1526, 0.4914, 0.9986], ["S", 0.1537, 0.4928, 0.1122], ["W", 0.4858, 0.3244, 0.0552], ["S", 0.1514, 0.9913, 0.9993], ["S", 0.153, 0.9918, 0.1123], ["W", 0.6533, 0.6593, 0.0554], ["S", 0.3191, 0.3247, 0.9987], ["S", 0.3199, 0.3257, 0.112], ["W", 0.8198, 0.993, 0.0553], ["S", 0.4871, 0.6585, 0.9986], ["S", 0.4869, 0.6594, 0.112], ["W", 0.6528, 0.1592, 0.0553], ["S", 0.319, 0.8251, 0.9981], ["S", 0.3197, 0.8245, 0.1111], ["W", 0.8196, 0.4922, 0.0552], ["S", 0.4857, 0.1579, 0.9987], ["S", 0.486, 0.1581, 0.1121], ["W", 0.9858, 0.8251, 0.0556], ["S", 0.6526, 0.4918, 0.9986], ["S", 0.6521, 0.4916, 0.1115], ["W", 0.9864, 0.3259, 0.0556], ["S", 0.653, 0.993, 0.9986], ["S", 0.6524, 0.9928, 0.1116], ["O", 0.1291, 0.2774, 0.739], ["O", 0.9947, 0.8869, 0.2304], ["O", 0.377, 0.2178, 0.6372], ["Ge", 0.8218, 0.3468, 0.5877], ["Ge", 0.8176, 0.0841, 0.7631], ["Ge", 0.2407, 0.7857, 0.6789], ["O", 0.8373, 0.505, 0.8725], ["O", 0.9659, 0.1061, 0.3936], ["O", 0.2432, 0.6827, 0.2677], ["O", 0.0379, 0.6097, 0.3285], ["O", 0.4517, 0.6252, 0.4013], ["O", 0.43, 0.5978, 0.6118], ["Ge", 0.8892, 0.709, 0.2453], ["Si", 0.3305, 0.5079, 0.4347], ["Si", 0.8088, 0.8077, 0.5252], ["O", 0.4867, 0.3548, 0.7633], ["O", 0.224, 0.2077, 0.8137], ["Ge", 0.8355, 0.9932, 0.3538], ["Ge", 0.7199, 0.3291, 0.8606], ["Si", 0.8344, 0.5522, 0.5097], ["Ge", 0.2682, 0.069, 0.3155], ["O", 0.5502, 0.272, 0.8827], ["Si", 0.8038, 0.322, 0.2533], ["O", 0.951, 0.1381, 0.8068], ["O", 0.6087, 0.2639, 0.6935], ["O", 0.9611, 0.3603, 0.3923], ["Ge", 0.6384, 0.3498, 0.7484], ["Ge", 0.9033, 0.384, 0.7039], ["O", 0.3652, 0.8066, 0.7231], ["O", 0.2582, 0.8102, 0.4077], ["O", 0.0026, 0.6716, 0.8], ["O", 0.7603, 0.1806, 0.2213], ["Si", 0.0709, 0.5888, 0.2732], ["Si", 0.3251, 0.8577, 0.2675], ["Ge", 0.0414, 0.2731, 0.4183], ["Ge", 0.2398, 0.5624, 0.8522], ["O", 0.3069, 0.9546, 0.6567], ["O", 0.4059, 0.4588, 0.4765], ["O", 0.8843, 0.7165, 0.5118], ["O", 0.9246, 0.9412, 0.313], ["O", 0.7453, 0.41, 0.2221], ["O", 0.927, 0.9435, 0.5555], ["Si", 0.1822, 0.4233, 0.7102], ["O", 0.7144, 0.2498, 0.4517], ["O", 0.816, 0.7264, 0.7431], ["O", 0.7021, 0.3007, 0.7973], ["Ge", 0.6672, 0.0332, 0.8615], ["O", 0.8846, 0.2399, 0.567], ["O", 0.6926, 0.8573, 0.3796], ["O", 0.4286, 0.0858, 0.4805], ["O", 0.1105, 0.0265, 0.6373], ["O", 0.7861, 0.4763, 0.3822], ["O", 0.7415, 0.6622, 0.2082], ["O", 0.3292, 0.5431, 0.9008], ["O", 0.662, 0.8859, 0.2196], ["O", 0.4953, 0.9869, 0.8791], ["O", 0.9278, 0.5273, 0.4691], ["Ge", 0.7762, 0.045, 0.2476], ["O", 0.2758, 0.0486, 0.9026], ["Ge", 0.2516, 0.5374, 0.6112], ["Ge", 0.3294, 0.7623, 0.4578], ["Ge", 0.3335, 0.1843, 0.7735], ["O", 0.9054, 0.4138, 0.644], ["Si", 0.2754, 0.9708, 0.5025], ["O", 0.2444, 0.5773, 0.4602], ["O", 0.6195, 0.4894, 0.636], ["O", 0.2358, 0.0191, 0.5531], ["O", 0.334, 0.9114, 0.2116], ["O", 0.1489, 0.9469, 0.4659], ["O", 0.6641, 0.4513, 0.503], ["Ge", 0.5576, 0.1202, 0.3194], ["O", 0.6802, 0.7068, 0.5625], ["Ge", 0.1513, 0.8871, 0.4076], ["Ge", 0.6151, 0.7621, 0.4331], ["Ge", 0.0994, 0.0456, 0.5738], ["Si", 0.9922, 0.6364, 0.8577], ["O", 0.1175, 0.608, 0.8728], ["O", 0.2191, 0.367, 0.4048], ["Ge", 0.5582, 0.3094, 0.6368], ["Ge", 0.5615, 0.4653, 0.456], ["Ge", 0.4154, 0.7009, 0.7543], ["O", 0.4434, 0.1834, 0.3029], ["O", 0.8232, 0.4863, 0.7293], ["O", 0.0124, 0.6569, 0.2326], ["O", 0.5065, 0.3167, 0.4185], ["O", 0.8137, 0.6496, 0.3025], ["O", 0.0103, 0.2633, 0.4804], ["Ge", 0.8491, 0.4, 0.4238], ["O", 0.3894, 0.0828, 0.8046], ["O", 0.8726, 0.5068, 0.5612], ["Si", 0.0159, 0.0166, 0.2646], ["O", 0.2485, 0.0977, 0.7211], ["O", 0.6651, 0.0116, 0.7983], ["O", 0.9775, 0.7784, 0.3896], ["O", 0.0179, 0.7753, 0.888], ["O", 0.0753, 0.4824, 0.7258], ["O", 0.2213, 0.8954, 0.2987], ["O", 0.7769, 0.2129, 0.8787], ["Ge", 0.9021, 0.6311, 0.3525], ["O", 0.8222, 0.2139, 0.7249], ["O", 0.9755, 0.4187, 0.2614], ["O", 0.2791, 0.825, 0.5091], ["O", 0.3613, 0.6942, 0.8141], ["O", 0.1618, 0.4773, 0.5571], ["O", 0.3383, 0.5345, 0.728], ["Si", 0.1134, 0.2573, 0.7977], ["Ge", 0.94, 0.6744, 0.743], ["O", 0.7167, 0.272, 0.3037], ["O", 0.7491, 0.8564, 0.4811], ["Si", 0.7274, 0.796, 0.7189], ["O", 0.143, 0.3992, 0.8247], ["O", 0.9537, 0.101, 0.2355], ["Ge", 0.5394, 0.1809, 0.4328], ["O", 0.7634, 0.0619, 0.3111], ["O", 0.1747, 0.3957, 0.6531], ["O", 0.0705, 0.7455, 0.7003], ["Ge", 0.0522, 0.2987, 0.5408], ["O", 0.8248, 0.9657, 0.7235], ["O", 0.6878, 0.7544, 0.6632], ["O", 0.6377, 0.2517, 0.5955], ["O", 0.5324, 0.0819, 0.3813], ["O", 0.144, 0.2195, 0.563], ["O", 0.1774, 0.1248, 0.2784], ["O", 0.7169, 0.9228, 0.8895], ["O", 0.4853, 0.9534, 0.2889], ["O", 0.2221, 0.6711, 0.6329], ["O", 0.5913, 0.7486, 0.7535], ["Si", 0.2594, 0.0721, 0.663], ["Ge", 0.4229, 0.0949, 0.8677], ["O", 0.6731, 0.631, 0.433], ["Ge", 0.6015, 0.6329, 0.6164], ["O", 0.2244, 0.0492, 0.3765], ["O", 0.5112, 0.8354, 0.4593], ["H", 0.69, 0.8148, 0.2211], ["H", 0.7686, 0.4163, 0.188], ["H", 0.2422, 0.872, 0.197], ["H", 0.6734, 0.5653, 0.2155], ["H", 0.7155, 0.9339, 0.9244], ["H", 0.1944, 0.9581, 0.8945], ["H", 0.9364, 0.7783, 0.8993], ["H", 0.414, 0.6302, 0.9083]]}, "structure_after_r2scan": {"lattice_angstrom": [[10.97, 0.0, 0.0], [-5.485, 9.5, 0.0], [0.0, 0.0, 27.538]], "sites_fractional": [["W", 0.103, 0.6676, 0.0544], ["S", 0.7697, 0.3355, 0.9981], ["S", 0.7702, 0.3356, 0.1118], ["W", 0.2697, 0.0023, 0.0547], ["S", 0.9357, 0.6688, 0.9982], ["S", 0.9375, 0.6686, 0.1118], ["W", 0.103, 0.1684, 0.0553], ["S", 0.77, 0.8354, 0.9987], ["S", 0.7708, 0.836, 0.1124], ["W", 0.2697, 0.5015, 0.0553], ["S", 0.9365, 0.1685, 0.9982], ["S", 0.9368, 0.1692, 0.1124], ["W", 0.4371, 0.8362, 0.0552], ["S", 0.1036, 0.5009, 0.9977], ["S", 0.1032, 0.5023, 0.1121], ["W", 0.4363, 0.3349, 0.0552], ["S", 0.1029, 0.0023, 0.9981], ["S", 0.104, 0.0025, 0.1124], ["W", 0.6036, 0.6685, 0.0556], ["S", 0.2695, 0.3346, 0.9983], ["S", 0.2697, 0.3351, 0.1124], ["W", 0.77, 0.0026, 0.0556], ["S", 0.4377, 0.6695, 0.9989], ["S", 0.4364, 0.6691, 0.1124], ["W", 0.603, 0.1685, 0.0553], ["S", 0.2703, 0.8354, 0.9976], ["S", 0.268, 0.8341, 0.1108], ["W", 0.7692, 0.5021, 0.055], ["S", 0.4371, 0.169, 0.9983], ["S", 0.4361, 0.168, 0.1123], ["W", 0.9374, 0.8362, 0.0554], ["S", 0.6026, 0.502, 0.9981], ["S", 0.6023, 0.5008, 0.1122], ["W", 0.9371, 0.3355, 0.055], ["S", 0.604, 0.0027, 0.9983], ["S", 0.603, 0.0023, 0.1125], ["O", 0.1384, 0.2731, 0.7366], ["O", 0.0065, 0.876, 0.2293], ["O", 0.3865, 0.2101, 0.6371], ["Ge", 0.8323, 0.348, 0.5846], ["Ge", 0.8247, 0.0775, 0.7627], ["Ge", 0.2545, 0.7805, 0.6799], ["O", 0.8437, 0.4974, 0.8743], ["O", 0.0027, 0.1183, 0.3875], ["O", 0.2583, 0.673, 0.2725], ["O", 0.0524, 0.612, 0.3316], ["O", 0.469, 0.6426, 0.4005], ["O", 0.4427, 0.5896, 0.6], ["Ge", 0.9017, 0.6987, 0.2452], ["Si", 0.3504, 0.5207, 0.4334], ["Si", 0.8243, 0.8062, 0.5274], ["O", 0.5003, 0.3516, 0.7607], ["O", 0.2397, 0.2143, 0.8121], ["Ge", 0.8617, 0.9983, 0.3525], ["Ge", 0.7266, 0.3229, 0.8609], ["Si", 0.8521, 0.5584, 0.5103], ["Ge", 0.2831, 0.0635, 0.3115], ["O", 0.5556, 0.2648, 0.8818], ["Si", 0.8181, 0.3191, 0.2589], ["O", 0.9618, 0.128, 0.8045], ["O", 0.6181, 0.2521, 0.6925], ["O", 0.9767, 0.3611, 0.3952], ["Ge", 0.6507, 0.3427, 0.7467], ["Ge", 0.9168, 0.3776, 0.7015], ["O", 0.3763, 0.8012, 0.725], ["O", 0.2696, 0.8118, 0.4076], ["O", 0.0029, 0.6546, 0.7984], ["O", 0.7755, 0.1833, 0.224], ["Si", 0.0857, 0.5845, 0.2769], ["Si", 0.3472, 0.8477, 0.2704], ["Ge", 0.0669, 0.2785, 0.416], ["Ge", 0.2396, 0.5506, 0.8521], ["O", 0.3185, 0.9494, 0.658], ["O", 0.4293, 0.4715, 0.4737], ["O", 0.9063, 0.7241, 0.5099], ["O", 0.9413, 0.9361, 0.3118], ["O", 0.7598, 0.4107, 0.23], ["O", 0.9401, 0.9477, 0.5556], ["Si", 0.1982, 0.4217, 0.7091], ["O", 0.7288, 0.2519, 0.4531], ["O", 0.8225, 0.7168, 0.7399], ["O", 0.7196, 0.3064, 0.7969], ["Ge", 0.6727, 0.0268, 0.8612], ["O", 0.8889, 0.2465, 0.555], ["O", 0.7194, 0.8836, 0.3848], ["O", 0.4441, 0.0966, 0.4824], ["O", 0.1202, 0.0201, 0.6377], ["O", 0.8034, 0.4824, 0.3864], ["O", 0.7545, 0.6561, 0.2083], ["O", 0.3182, 0.5116, 0.8992], ["O", 0.6705, 0.8858, 0.22], ["O", 0.5, 0.9795, 0.8778], ["O", 0.9467, 0.5232, 0.4735], ["Ge", 0.7919, 0.0441, 0.2468], ["O", 0.2778, 0.0387, 0.9012], ["Ge", 0.2665, 0.5345, 0.6092], ["Ge", 0.3449, 0.7706, 0.4579], ["Ge", 0.3459, 0.1841, 0.7727], ["O", 0.9224, 0.3916, 0.6405], ["Si", 0.289, 0.9792, 0.502], ["O", 0.2634, 0.5855, 0.4615], ["O", 0.6224, 0.4812, 0.6407], ["O", 0.2475, 0.0266, 0.5524], ["O", 0.3791, 0.8971, 0.2138], ["O", 0.1668, 0.9592, 0.4641], ["O", 0.6834, 0.4628, 0.5], ["Ge", 0.5702, 0.1143, 0.3225], ["O", 0.7146, 0.6998, 0.5687], ["Ge", 0.1664, 0.8928, 0.4065], ["Ge", 0.6305, 0.7723, 0.4336], ["Ge", 0.111, 0.0489, 0.5749], ["Si", 0.9949, 0.6282, 0.8566], ["O", 0.122, 0.6027, 0.8721], ["O", 0.2423, 0.3843, 0.4014], ["Ge", 0.5673, 0.3024, 0.6371], ["Ge", 0.5836, 0.4768, 0.4519], ["Ge", 0.4253, 0.6956, 0.7572], ["O", 0.4599, 0.1767, 0.3008], ["O", 0.8341, 0.4794, 0.7243], ["O", 0.028, 0.6487, 0.2346], ["O", 0.5237, 0.3225, 0.4174], ["O", 0.8273, 0.6468, 0.3033], ["O", 0.0515, 0.2517, 0.4787], ["Ge", 0.8658, 0.4021, 0.4263], ["O", 0.3986, 0.0803, 0.8038], ["O", 0.8777, 0.5142, 0.5645], ["Si", 0.0288, 0.0077, 0.262], ["O", 0.258, 0.0931, 0.7212], ["O", 0.6724, 0.0115, 0.7976], ["O", 0.9907, 0.783, 0.3906], ["O", 0.016, 0.7717, 0.8819], ["O", 0.0895, 0.4805, 0.7222], ["O", 0.2378, 0.8909, 0.2949], ["O", 0.7833, 0.2061, 0.8783], ["Ge", 0.9159, 0.6341, 0.354], ["O", 0.8335, 0.2116, 0.7259], ["O", 0.9892, 0.4134, 0.2675], ["O", 0.2918, 0.8331, 0.5085], ["O", 0.3656, 0.6864, 0.8162], ["O", 0.1652, 0.4767, 0.5572], ["O", 0.3516, 0.5309, 0.7296], ["Si", 0.1216, 0.2533, 0.7954], ["Ge", 0.9476, 0.666, 0.741], ["O", 0.7318, 0.2661, 0.3096], ["O", 0.7484, 0.8458, 0.4865], ["Si", 0.7287, 0.7863, 0.7206], ["O", 0.1407, 0.394, 0.8205], ["O", 0.9656, 0.091, 0.2325], ["Ge", 0.5545, 0.1865, 0.4341], ["O", 0.7877, 0.0642, 0.3103], ["O", 0.2014, 0.3972, 0.6522], ["O", 0.0824, 0.7385, 0.6998], ["Ge", 0.0643, 0.2993, 0.5384], ["O", 0.8261, 0.9564, 0.7227], ["O", 0.669, 0.7397, 0.6668], ["O", 0.649, 0.2524, 0.594], ["O", 0.5397, 0.0807, 0.3844], ["O", 0.1478, 0.2222, 0.5691], ["O", 0.192, 0.1176, 0.2739], ["O", 0.7246, 0.9144, 0.8853], ["O", 0.5015, 0.9431, 0.2965], ["O", 0.2447, 0.6704, 0.6336], ["O", 0.6013, 0.7426, 0.7592], ["Si", 0.269, 0.0657, 0.6634], ["Ge", 0.4278, 0.088, 0.8673], ["O", 0.6905, 0.6415, 0.4274], ["Ge", 0.6087, 0.6239, 0.6174], ["O", 0.2396, 0.0493, 0.3727], ["O", 0.5266, 0.8468, 0.4598], ["H", 0.7034, 0.8183, 0.2182], ["H", 0.7698, 0.4081, 0.1952], ["H", 0.295, 0.8596, 0.1943], ["H", 0.6792, 0.5649, 0.2185], ["H", 0.7374, 0.9209, 0.9202], ["H", 0.1968, 0.9512, 0.8903], ["H", 0.9647, 0.761, 0.9116], ["H", 0.3733, 0.5902, 0.9208]]}, "definitions": "The barrier for holes is the channel's valence edge less the insulator's, and that for electrons is the insulator's conduction edge less the channel's. By our own rule, the glass's valence edge passes over one filled level for every 20 anions, which in oxides usually puts it 0.2 to 0.7 eV under the highest, and with nitrogen can put it further. Its conduction edge passes over up to as many empty levels that are spread over fewer than ten atoms.", "run_times": ["r²SCAN and HSE06 on the channel in our DFT code, 2 runs (3 to 12 atoms): 22 to 28 s each on 16 vCPUs (AMD EPYC, Intel Xeon).", "melt, quench and vibrations of the glass with PET-MAD, 6 runs (111 atoms): 1,515 to 1,641 s each on 4 vCPUs (AMD EPYC).", "r²SCAN relaxation of the glass in our DFT code, 6 runs (111 atoms): 100 to 684 s each on 16 vCPUs (AMD EPYC).", "levels of the glass in our DFT code, once with HSE06 and twice with dielectric-dependent PBE0, 6 runs (111 atoms): 326 to 715 s each on 16 vCPUs (AMD EPYC, Intel Xeon).", "melt and quench of the film with PET-MAD, 16 runs (141 atoms): 900 to 4,262 s each on 4 vCPUs (AMD EPYC, Intel Xeon).", "relaxation of the sheet on the film with PET-MAD and D3, 16 runs (177 atoms): 357 to 1,102 s each on 4 vCPUs (AMD EPYC, Intel Xeon).", "r²SCAN+rVV10 relaxation of the stack in our DFT code, 16 runs (177 atoms): 71 to 198 s each on 16 vCPUs (AMD EPYC, Intel Xeon)."]}